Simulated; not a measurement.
{"material": "amorphous Hf₀.₆Zr₀.₄O₂ on InGaAs₂", "family": "amorphous oxides melted in DFT on cubic channels", "design": {"channel": "InGaAs2", "host": "Hf", "guest": "Zr", "share": 0.4, "nitrogen": 0}, "what": "one periodic stack of amorphous Hf₀.₆Zr₀.₄O₂ and InGaAs₂(001), with two interfaces", "formula": "Ga24Hf27In24Zr18As40O102", "method": "A stack is periodic, with two abrupt interfaces on InGaAs₂(001), and has no native oxide, interlayer, hydrogen or fixed charge. Both of the channel's faces end in Ga and In. The insulator has just enough extra anions to take the electrons of the faces' cut bonds. The channel is an unstrained, ordered cell of eight atoms, and not a random alloy. The insulator was first melted and quenched between the faces by the learned potential PET-MAD. It was melted again by Langevin dynamics in r²SCAN (420 eV, Γ point, steps of 3 fs, every mass set to 25 u), for 3.6 ps at 4500 K, and cooled over 8.1 ps. The channel was held as the potential had left it, and its outer three planes were freed below 1100 K. Then r²SCAN relaxed it for up to about eight steps at one k-point, with the channel's inner planes held, and lined up the two sides by the potentials at their atoms. The insulator's edges are medians over 6 cells of the glass alone, which PET-MAD quenched and r²SCAN relaxed. They are from PBE0 with 1/ε∞ of exact exchange, in one snapshot of PET-MAD's zero-point and 300 K vibrations. The channel's edges are HSE06's at r²SCAN's lattice, with the valence edge raised as spin–orbit coupling raises r²SCAN's. The code is our DFT code, but for the channel's lattice and spin–orbit shift and the glass's ε∞, which are VASP's.", "check_against_measurements": {"summary": "This method failed its check, on eight pairs whose measured values were already known, all by internal photoemission in one group. The insulator's conduction edge over the channel's valence edge was 0.46 eV off about its mean miss (root mean square), where 0.35 was asked. The same stacks gave about 0.6 without the DFT melt, and one value for every pair would give 0.22. The edge lay 0.4 eV too low on silicon, on average, with ZrO₂'s 0.9 eV too low, and 0.4 eV too high on Ge and GaAs. Barriers for holes weren't scored. The channel's gap, which the barrier for electrons subtracts, is unchecked, as are the density, the permittivity and the bonds.", "properties": {}}, "caveats": ["The channel's faces keep much of the shape that the potential gave them. In trials, about three quarters of silicon's bonds to the insulator outlasted the DFT melt, and a third of Ge's and GaAs's. A silica-rich glass may melt only in part, as half or more of a silica layer's bonds outlasted it too.", "A stack has a gap if r²SCAN gives it over 0.3 eV at its one k-point. The others are averaged in, and the mean is unsound if they are the majority.", "By our own rule, a cell is partly crystallised if its cations' strongest Bragg peak is over half a perfect crystal's. Glassy ones have 0.15 to 0.4 of it, and some lie between.", "The hybrid's gaps of these glasses can miss those of real films by about 2 eV either way. Silica's is 9.9 eV against a measured 8.9 (Afanas'ev and Stesmans, 2000)."], "against_photoemission": "This very pair wasn't compared. In the check's HfO₂ on InGaAs₂, without the DFT melt, the insulator's conduction edge over the channel's valence edge is within 0.1 eV of one group's measured value, and the barrier for holes is 0.55 eV above what follows from that group's gap of the insulator. This design may miss by another amount.", "this_stack": {"electron_barrier_ev": 2.676, "hole_barrier_ev": 2.601, "r2scan_gap_at_one_k_point_ev": 1.164}, "mean_of_all_stacks": {"electron_barrier_ev": 2.59, "hole_barrier_ev": 2.687, "percent_with_a_gap": 100.0}, "partly_crystallised": false, "strongest_bragg_peak_of_the_cations": 0.245, "mean_atom_of_the_channel_faces": {"bonds_to_insulator_anions": 2.188, "bonds_to_insulator_cations": 0.062, "bonds_along_the_face": 0.0, "share_with_under_four_bonds": 0.0}, "largest_force_left_ev_angstrom": 0.095, "without_the_dft_melt": {"electron_barrier_ev": 2.447, "hole_barrier_ev": 2.829}, "share_of_face_bonds_that_outlasted_the_dft_melt": 0.15, "share_of_insulator_bonds_that_outlasted_it": 0.13, "oxygen_oxygen_bonds": 0, "structure_from_learned_potential": {"lattice_angstrom": [[11.782, 0.0, 0.0], [0.0, 11.782, 0.0], [0.0, 0.0, 30.943]], "sites_fractional": [["Ga", 0.9605, 0.9958, 0.4912], ["In", 0.2959, 0.2242, 0.4913], ["Ga", 0.9807, 0.4929, 0.4563], ["In", 0.2143, 0.7162, 0.4626], ["Ga", 0.5256, 0.0371, 0.4869], ["In", 0.7754, 0.2597, 0.4781], ["Ga", 0.4892, 0.4586, 0.4739], ["In", 0.7678, 0.7602, 0.4877], ["As", 0.1207, 0.3542, 0.4321], ["As", 0.3942, 0.1223, 0.427], ["As", 0.0972, 0.8773, 0.4296], ["As", 0.3872, 0.6088, 0.4304], ["As", 0.622, 0.3619, 0.4274], ["As", 0.8943, 0.1221, 0.4302], ["As", 0.6091, 0.8698, 0.4388], ["As", 0.8724, 0.6434, 0.4232], ["Ga", 0.0065, 0.2486, 0.3808], ["In", 0.2462, 0.9962, 0.3828], ["Ga", 0.0016, 0.7553, 0.3779], ["In", 0.2417, 0.488, 0.3819], ["Ga", 0.4978, 0.248, 0.3789], ["In", 0.7448, 0.9941, 0.3856], ["Ga", 0.5016, 0.7493, 0.384], ["In", 0.7454, 0.5003, 0.3802], ["As", 0.1151, 0.125, 0.3332], ["As", 0.385, 0.375, 0.3332], ["As", 0.1151, 0.625, 0.3332], ["As", 0.385, 0.875, 0.3332], ["As", 0.6151, 0.125, 0.3332], ["As", 0.885, 0.375, 0.3332], ["As", 0.6151, 0.625, 0.3332], ["As", 0.885, 0.875, 0.3332], ["Ga", 0.0, 0.0, 0.2856], ["In", 0.25, 0.25, 0.2856], ["Ga", 0.0, 0.5, 0.2856], ["In", 0.25, 0.75, 0.2856], ["Ga", 0.5, 0.0, 0.2856], ["In", 0.75, 0.25, 0.2856], ["Ga", 0.5, 0.5, 0.2856], ["In", 0.75, 0.75, 0.2856], ["As", 0.1151, 0.375, 0.238], ["As", 0.385, 0.125, 0.238], ["As", 0.1151, 0.875, 0.238], ["As", 0.385, 0.625, 0.238], ["As", 0.6151, 0.375, 0.238], ["As", 0.885, 0.125, 0.238], ["As", 0.6151, 0.875, 0.238], ["As", 0.885, 0.625, 0.238], ["Ga", 0.0, 0.25, 0.1904], ["In", 0.25, 0.0, 0.1904], ["Ga", 0.0, 0.75, 0.1904], ["In", 0.25, 0.5, 0.1904], ["Ga", 0.5, 0.25, 0.1904], ["In", 0.75, 0.0, 0.1904], ["Ga", 0.5, 0.75, 0.1904], ["In", 0.75, 0.5, 0.1904], ["As", 0.1151, 0.125, 0.1428], ["As", 0.385, 0.375, 0.1428], ["As", 0.1151, 0.625, 0.1428], ["As", 0.385, 0.875, 0.1428], ["As", 0.6151, 0.125, 0.1428], ["As", 0.885, 0.375, 0.1428], ["As", 0.6151, 0.625, 0.1428], ["As", 0.885, 0.875, 0.1428], ["Ga", 0.9917, 0.0067, 0.0963], ["In", 0.2399, 0.2604, 0.0953], ["Ga", 0.9993, 0.5094, 0.0949], ["In", 0.2453, 0.7554, 0.0925], ["Ga", 0.4973, 0.004, 0.0944], ["In", 0.7458, 0.2514, 0.0963], ["Ga", 0.4934, 0.5084, 0.0946], ["In", 0.7504, 0.7545, 0.0923], ["As", 0.1129, 0.3941, 0.047], ["As", 0.3723, 0.1287, 0.0485], ["As", 0.1004, 0.889, 0.0472], ["As", 0.3827, 0.6336, 0.0434], ["As", 0.6104, 0.3757, 0.0501], ["As", 0.8689, 0.1236, 0.0457], ["As", 0.6238, 0.8969, 0.0442], ["As", 0.8997, 0.6419, 0.043], ["Ga", 0.9908, 0.2543, 0.0079], ["In", 0.2129, 0.0336, 0.0014], ["Ga", 0.9833, 0.8018, 0.9892], ["In", 0.2564, 0.5032, 0.9909], ["Ga", 0.467, 0.2745, 0.0064], ["In", 0.754, 0.0103, 0.9839], ["Ga", 0.536, 0.7428, 0.0043], ["In", 0.7529, 0.5065, 0.0102], ["O", 0.2867, 0.2416, 0.9253], ["O", 0.8535, 0.4415, 0.4886], ["Hf", 0.0471, 0.0234, 0.8427], ["Hf", 0.9718, 0.4719, 0.6387], ["Hf", 0.7004, 0.176, 0.721], ["O", 0.0304, 0.7378, 0.5728], ["O", 0.9866, 0.4301, 0.7019], ["Hf", 0.2073, 0.8022, 0.697], ["O", 0.1413, 0.4297, 0.9433], ["Hf", 0.0638, 0.0977, 0.5694], ["O", 0.6807, 0.8877, 0.8468], ["O", 0.6504, 0.1644, 0.8423], ["O", 0.5109, 0.9285, 0.627], ["Zr", 0.7414, 0.2889, 0.6125], ["O", 0.0325, 0.9522, 0.7851], ["O", 0.171, 0.5023, 0.809], ["O", 0.7914, 0.7102, 0.8927], ["O", 0.0953, 0.6779, 0.7328], ["Hf", 0.9891, 0.8082, 0.7591], ["O", 0.7483, 0.3128, 0.5458], ["Hf", 0.3411, 0.4849, 0.7974], ["O", 0.5026, 0.53, 0.9176], ["Hf", 0.5337, 0.8718, 0.8898], ["O", 0.1508, 0.4697, 0.6437], ["Hf", 0.5936, 0.1446, 0.9054], ["Zr", 0.5702, 0.6265, 0.8069], ["O", 0.5091, 0.7876, 0.6874], ["O", 0.7523, 0.486, 0.9395], ["O", 0.2217, 0.7291, 0.5303], ["O", 0.9443, 0.7404, 0.8156], ["O", 0.8358, 0.7894, 0.7364], ["O", 0.5553, 0.6962, 0.8693], ["O", 0.3906, 0.6393, 0.8184], ["O", 0.109, 0.1704, 0.9827], ["O", 0.6588, 0.317, 0.6728], ["O", 0.0875, 0.3226, 0.7638], ["O", 0.3502, 0.8386, 0.5828], ["Hf", 0.4342, 0.4419, 0.5704], ["O", 0.5938, 0.6998, 0.604], ["Hf", 0.2321, 0.1068, 0.656], ["O", 0.618, 0.3138, 0.7563], ["O", 0.2599, 0.4747, 0.731], ["O", 0.2233, 0.0202, 0.5929], ["Hf", 0.4902, 0.9662, 0.6902], ["O", 0.3643, 0.8056, 0.8986], ["O", 0.683, 0.9734, 0.9202], ["Hf", 0.4365, 0.3621, 0.9135], ["O", 0.4591, 0.4203, 0.6823], ["O", 0.7153, 0.0703, 0.7734], ["Zr", 0.1144, 0.5995, 0.5488], ["O", 0.7742, 0.4789, 0.6019], ["O", 0.7377, 0.18, 0.941], ["O", 0.3112, 0.6746, 0.6759], ["O", 0.6487, 0.9385, 0.7153], ["Hf", 0.1556, 0.5169, 0.8865], ["O", 0.5094, 0.4511, 0.8286], ["O", 0.3915, 0.1288, 0.6236], ["O", 0.3328, 0.3548, 0.6166], ["O", 0.5741, 0.9649, 0.5434], ["O", 0.8349, 0.9109, 0.5134], ["Zr", 0.4167, 0.9988, 0.5798], ["O", 0.1569, 0.7921, 0.6326], ["O", 0.4089, 0.5704, 0.6131], ["O", 0.8401, 0.31, 0.8542], ["O", 0.1125, 0.1608, 0.7037], ["O", 0.9002, 0.3151, 0.6393], ["Hf", 0.1797, 0.8269, 0.9035], ["O", 0.0976, 0.9756, 0.5236], ["O", 0.7181, 0.1268, 0.6001], ["Hf", 0.6453, 0.6258, 0.9238], ["O", 0.0077, 0.958, 0.6046], ["O", 0.8669, 0.025, 0.8539], ["Zr", 0.6924, 0.7747, 0.7052], ["Zr", 0.4489, 0.7458, 0.6279], ["O", 0.0314, 0.4527, 0.5754], ["Hf", 0.8273, 0.8832, 0.8911], ["Hf", 0.3815, 0.6399, 0.8862], ["Zr", 0.7326, 0.036, 0.547], ["O", 0.2514, 0.4859, 0.5557], ["O", 0.9124, 0.1089, 0.5383], ["O", 0.9802, 0.5087, 0.8733], ["Hf", 0.748, 0.6503, 0.6163], ["O", 0.1677, 0.2321, 0.539], ["O", 0.7903, 0.8008, 0.6455], ["Zr", 0.9747, 0.8133, 0.6367], ["O", 0.1912, 0.6825, 0.869], ["Hf", 0.4737, 0.2613, 0.6533], ["Zr", 0.6089, 0.929, 0.7878], ["Zr", 0.9985, 0.3555, 0.8239], ["Zr", 0.1702, 0.8556, 0.5716], ["O", 0.1187, 0.3431, 0.8668], ["Hf", 0.8146, 0.1581, 0.817], ["O", 0.869, 0.8823, 0.9583], ["O", 0.5073, 0.5399, 0.7536], ["O", 0.2468, 0.9785, 0.9392], ["O", 0.2742, 0.5956, 0.9343], ["O", 0.3917, 0.3913, 0.9774], ["Zr", 0.742, 0.4833, 0.5356], ["O", 0.6102, 0.3274, 0.8939], ["O", 0.3233, 0.2222, 0.6925], ["O", 0.0158, 0.8895, 0.8838], ["O", 0.0798, 0.5884, 0.4878], ["O", 0.0386, 0.8611, 0.6947], ["O", 0.4674, 0.9055, 0.8278], ["Zr", 0.9609, 0.2505, 0.7072], ["O", 0.5052, 0.2212, 0.9526], ["O", 0.2981, 0.9555, 0.6811], ["Hf", 0.1154, 0.2662, 0.9265], ["O", 0.4001, 0.088, 0.5226], ["O", 0.5571, 0.7748, 0.9447], ["Zr", 0.0865, 0.5131, 0.7502], ["O", 0.2481, 0.837, 0.7581], ["O", 0.548, 0.3335, 0.5992], ["O", 0.7201, 0.5629, 0.8206], ["O", 0.6654, 0.1203, 0.4974], ["O", 0.465, 0.0238, 0.9048], ["O", 0.4587, 0.9903, 0.7555], ["O", 0.644, 0.6328, 0.9896], ["O", 0.8469, 0.2506, 0.7584], ["O", 0.1186, 0.2066, 0.6195], ["Zr", 0.7889, 0.3293, 0.9166], ["O", 0.2514, 0.1011, 0.7836], ["O", 0.9238, 0.632, 0.6384], ["Hf", 0.175, 0.3533, 0.5869], ["O", 0.4348, 0.2172, 0.8661], ["O", 0.4005, 0.3653, 0.5101], ["Hf", 0.6024, 0.4568, 0.7125], ["O", 0.1278, 0.1259, 0.8874], ["O", 0.6835, 0.5942, 0.6822], ["O", 0.989, 0.1781, 0.819], ["O", 0.3212, 0.4613, 0.8692], ["O", 0.098, 0.7653, 0.9535], ["Hf", 0.3016, 0.0912, 0.895], ["Hf", 0.3207, 0.9483, 0.7939], ["O", 0.6175, 0.7624, 0.7692], ["O", 0.3722, 0.3133, 0.7846], ["O", 0.228, 0.9589, 0.8517], ["O", 0.941, 0.2985, 0.9504], ["Hf", 0.3089, 0.5066, 0.667], ["O", 0.5688, 0.5014, 0.527], ["O", 0.8351, 0.1485, 0.6862], ["Zr", 0.874, 0.6092, 0.8405], ["Zr", 0.5326, 0.2929, 0.8178], ["Zr", 0.2365, 0.2383, 0.7504], ["O", 0.7748, 0.6545, 0.547], ["O", 0.5521, 0.1322, 0.6876], ["O", 0.9468, 0.5006, 0.7895]]}, "structure_after_r2scan_melt": {"lattice_angstrom": [[11.782, 0.0, 0.0], [0.0, 11.782, 0.0], [0.0, 0.0, 30.943]], "sites_fractional": [["Ga", 0.9769, 0.9897, 0.4875], ["In", 0.2795, 0.2561, 0.4768], ["Ga", 0.9657, 0.5144, 0.4736], ["In", 0.2386, 0.6418, 0.5002], ["Ga", 0.5025, 0.0369, 0.4697], ["In", 0.7739, 0.2794, 0.4751], ["Ga", 0.5055, 0.4566, 0.473], ["In", 0.7501, 0.7991, 0.4862], ["As", 0.1071, 0.3726, 0.4338], ["As", 0.3723, 0.1275, 0.419], ["As", 0.1116, 0.8508, 0.4432], ["As", 0.386, 0.6085, 0.4366], ["As", 0.6242, 0.3641, 0.4212], ["As", 0.894, 0.1285, 0.4337], ["As", 0.6028, 0.8796, 0.4305], ["As", 0.8674, 0.6523, 0.4319], ["Ga", 0.0061, 0.2481, 0.3821], ["In", 0.2308, 0.9802, 0.3846], ["Ga", 0.0027, 0.7583, 0.3842], ["In", 0.2439, 0.4972, 0.3834], ["Ga", 0.4967, 0.2467, 0.3757], ["In", 0.7512, 0.002, 0.3855], ["Ga", 0.4982, 0.7467, 0.3828], ["In", 0.756, 0.506, 0.381], ["As", 0.1151, 0.125, 0.3332], ["As", 0.385, 0.375, 0.3332], ["As", 0.1151, 0.625, 0.3332], ["As", 0.385, 0.875, 0.3332], ["As", 0.6151, 0.125, 0.3332], ["As", 0.885, 0.375, 0.3332], ["As", 0.6151, 0.625, 0.3332], ["As", 0.885, 0.875, 0.3332], ["Ga", 0.0, 0.0, 0.2856], ["In", 0.25, 0.25, 0.2856], ["Ga", 0.0, 0.5, 0.2856], ["In", 0.25, 0.75, 0.2856], ["Ga", 0.5, 0.0, 0.2856], ["In", 0.75, 0.25, 0.2856], ["Ga", 0.5, 0.5, 0.2856], ["In", 0.75, 0.75, 0.2856], ["As", 0.1151, 0.375, 0.238], ["As", 0.385, 0.125, 0.238], ["As", 0.1151, 0.875, 0.238], ["As", 0.385, 0.625, 0.238], ["As", 0.6151, 0.375, 0.238], ["As", 0.885, 0.125, 0.238], ["As", 0.6151, 0.875, 0.238], ["As", 0.885, 0.625, 0.238], ["Ga", 0.0, 0.25, 0.1904], ["In", 0.25, 0.0, 0.1904], ["Ga", 0.0, 0.75, 0.1904], ["In", 0.25, 0.5, 0.1904], ["Ga", 0.5, 0.25, 0.1904], ["In", 0.75, 0.0, 0.1904], ["Ga", 0.5, 0.75, 0.1904], ["In", 0.75, 0.5, 0.1904], ["As", 0.1151, 0.125, 0.1428], ["As", 0.385, 0.375, 0.1428], ["As", 0.1151, 0.625, 0.1428], ["As", 0.385, 0.875, 0.1428], ["As", 0.6151, 0.125, 0.1428], ["As", 0.885, 0.375, 0.1428], ["As", 0.6151, 0.625, 0.1428], ["As", 0.885, 0.875, 0.1428], ["Ga", 0.9932, 0.0073, 0.0939], ["In", 0.2412, 0.2583, 0.0936], ["Ga", 0.0031, 0.4985, 0.0927], ["In", 0.2457, 0.7543, 0.0904], ["Ga", 0.498, 0.9987, 0.0948], ["In", 0.7514, 0.2424, 0.0931], ["Ga", 0.495, 0.5038, 0.095], ["In", 0.7495, 0.7525, 0.094], ["As", 0.121, 0.3873, 0.0403], ["As", 0.3819, 0.1271, 0.0499], ["As", 0.1162, 0.8951, 0.0446], ["As", 0.379, 0.6174, 0.0423], ["As", 0.6012, 0.3704, 0.0504], ["As", 0.8755, 0.1164, 0.0401], ["As", 0.6146, 0.8754, 0.0449], ["As", 0.8979, 0.6379, 0.0467], ["Ga", 0.9783, 0.2737, 0.001], ["In", 0.2578, 0.0199, 0.9946], ["Ga", 0.995, 0.7856, 0.9951], ["In", 0.28, 0.4975, 0.9784], ["Ga", 0.4641, 0.273, 0.0015], ["In", 0.7436, 0.9768, 0.9859], ["Ga", 0.5277, 0.7193, 0.0031], ["In", 0.75, 0.5022, 0.0124], ["O", 0.0845, 0.395, 0.7954], ["O", 0.7693, 0.4348, 0.6011], ["Hf", 0.9225, 0.9091, 0.7493], ["Hf", 0.0831, 0.3319, 0.6474], ["Hf", 0.8572, 0.3001, 0.7202], ["O", 0.3107, 0.666, 0.5613], ["O", 0.1418, 0.1324, 0.7767], ["Hf", 0.0762, 0.7048, 0.8023], ["O", 0.361, 0.3427, 0.9633], ["Hf", 0.2759, 0.7747, 0.6121], ["O", 0.8873, 0.6226, 0.6514], ["O", 0.6211, 0.9573, 0.7544], ["O", 0.4063, 0.0082, 0.516], ["Zr", 0.7453, 0.5484, 0.5492], ["O", 0.5202, 0.7597, 0.9446], ["O", 0.1669, 0.9757, 0.864], ["O", 0.0717, 0.7698, 0.8716], ["O", 0.0475, 0.2773, 0.7142], ["Hf", 0.3956, 0.7849, 0.8098], ["O", 0.2901, 0.4627, 0.5289], ["Hf", 0.3443, 0.9236, 0.7148], ["O", 0.3923, 0.5756, 0.9291], ["Hf", 0.6886, 0.9387, 0.8184], ["O", 0.5549, 0.139, 0.5748], ["Hf", 0.8654, 0.1444, 0.8343], ["Zr", 0.4336, 0.6483, 0.6983], ["O", 0.369, 0.6168, 0.6386], ["O", 0.8861, 0.6915, 0.9004], ["O", 0.6036, 0.4563, 0.5204], ["O", 0.6696, 0.0203, 0.6605], ["O", 0.7647, 0.6323, 0.7177], ["O", 0.6441, 0.6726, 0.8746], ["O", 0.0119, 0.871, 0.8059], ["O", 0.4414, 0.0625, 0.896], ["O", 0.4636, 0.3819, 0.5931], ["O", 0.0942, 0.9452, 0.7373], ["O", 0.3339, 0.9633, 0.7781], ["Hf", 0.5466, 0.2977, 0.5484], ["O", 0.4527, 0.8368, 0.6037], ["Hf", 0.9475, 0.7361, 0.6085], ["O", 0.9353, 0.0378, 0.8797], ["O", 0.0777, 0.7327, 0.9481], ["O", 0.295, 0.7983, 0.6774], ["Hf", 0.8352, 0.971, 0.65], ["O", 0.2956, 0.3341, 0.7685], ["O", 0.5447, 0.5041, 0.6994], ["Hf", 0.3592, 0.2182, 0.9089], ["O", 0.5891, 0.7158, 0.6714], ["O", 0.8822, 0.2625, 0.7836], ["Zr", 0.1373, 0.3953, 0.5431], ["O", 0.6377, 0.6007, 0.6013], ["O", 0.993, 0.2351, 0.9424], ["O", 0.568, 0.3858, 0.7802], ["O", 0.7279, 0.2536, 0.5429], ["Hf", 0.0451, 0.6, 0.8965], ["O", 0.3406, 0.8184, 0.8732], ["O", 0.1145, 0.7202, 0.6101], ["O", 0.8031, 0.8639, 0.7037], ["O", 0.2016, 0.2308, 0.5376], ["O", 0.2556, 0.9342, 0.5857], ["Zr", 0.6566, 0.7839, 0.7313], ["O", 0.6668, 0.7079, 0.5345], ["O", 0.9704, 0.7402, 0.7441], ["O", 0.7663, 0.8271, 0.6153], ["O", 0.7449, 0.5058, 0.8173], ["O", 0.7541, 0.7902, 0.7883], ["Hf", 0.471, 0.8966, 0.9079], ["O", 0.8189, 0.1033, 0.5966], ["O", 0.9678, 0.8978, 0.6243], ["Hf", 0.5631, 0.5903, 0.9205], ["O", 0.0843, 0.5452, 0.5114], ["O", 0.9422, 0.6023, 0.8244], ["Zr", 0.4432, 0.3839, 0.7364], ["Zr", 0.3472, 0.5034, 0.5906], ["O", 0.6078, 0.9335, 0.5608], ["Hf", 0.9329, 0.8653, 0.9021], ["Hf", 0.1949, 0.8525, 0.9094], ["Zr", 0.8464, 0.2819, 0.595], ["O", 0.3388, 0.1293, 0.6039], ["O", 0.9297, 0.0489, 0.7012], ["O", 0.1749, 0.5222, 0.9254], ["Hf", 0.7079, 0.062, 0.546], ["O", 0.116, 0.1551, 0.6349], ["O", 0.7426, 0.4232, 0.6966], ["Zr", 0.3421, 0.1789, 0.6649], ["O", 0.5296, 0.2563, 0.8727], ["Hf", 0.4409, 0.9977, 0.5768], ["Zr", 0.6048, 0.0879, 0.7096], ["Zr", 0.3175, 0.529, 0.8712], ["Zr", 0.1726, 0.4384, 0.7363], ["O", 0.7526, 0.1982, 0.9352], ["Hf", 0.9199, 0.4167, 0.8206], ["O", 0.2305, 0.1421, 0.9457], ["O", 0.3011, 0.3615, 0.8632], ["O", 0.7266, 0.199, 0.7199], ["O", 0.7956, 0.8613, 0.863], ["O", 0.0271, 0.2227, 0.8501], ["Zr", 0.7105, 0.5538, 0.6582], ["O", 0.6903, 0.444, 0.9136], ["O", 0.3853, 0.6276, 0.8216], ["O", 0.8406, 0.0175, 0.7903], ["O", 0.2463, 0.3182, 0.6777], ["O", 0.0571, 0.0424, 0.5337], ["O", 0.2246, 0.7885, 0.7949], ["Zr", 0.9491, 0.593, 0.7154], ["O", 0.7021, 0.0882, 0.8507], ["O", 0.2456, 0.0656, 0.6963], ["Hf", 0.1869, 0.2687, 0.8189], ["O", 0.4523, 0.7935, 0.7404], ["O", 0.8779, 0.8667, 0.965], ["Zr", 0.6163, 0.7768, 0.5953], ["O", 0.1103, 0.5888, 0.7511], ["O", 0.4475, 0.0264, 0.6822], ["O", 0.6311, 0.9748, 0.932], ["O", 0.6309, 0.1115, 0.4898], ["O", 0.5411, 0.8758, 0.8423], ["O", 0.7982, 0.3038, 0.8552], ["O", 0.6231, 0.5996, 0.9834], ["O", 0.0067, 0.329, 0.5818], ["O", 0.8833, 0.4633, 0.7536], ["Zr", 0.8407, 0.3387, 0.9227], ["O", 0.4737, 0.2411, 0.7019], ["O", 0.1937, 0.4272, 0.6038], ["Hf", 0.0887, 0.1077, 0.7133], ["O", 0.5089, 0.1884, 0.9563], ["O", 0.4416, 0.3143, 0.4974], ["Hf", 0.6833, 0.51, 0.7551], ["O", 0.0778, 0.9604, 0.9355], ["O", 0.8501, 0.4354, 0.5046], ["O", 0.3316, 0.5201, 0.7248], ["O", 0.2329, 0.1692, 0.8675], ["O", 0.5034, 0.491, 0.8696], ["Hf", 0.6142, 0.1336, 0.9089], ["Hf", 0.0895, 0.1174, 0.9029], ["O", 0.5847, 0.6437, 0.7617], ["O", 0.1614, 0.5906, 0.8467], ["O", 0.3259, 0.9032, 0.9505], ["O", 0.9502, 0.4525, 0.8864], ["Hf", 0.1703, 0.0862, 0.5771], ["O", 0.881, 0.6488, 0.5578], ["O", 0.8261, 0.95, 0.512], ["Zr", 0.7886, 0.6842, 0.8465], ["Zr", 0.6234, 0.3889, 0.8529], ["Zr", 0.1668, 0.9618, 0.7999], ["O", 0.0622, 0.4767, 0.6828], ["O", 0.903, 0.2892, 0.6555], ["O", 0.8681, 0.3895, 0.9852]]}, "structure_after_r2scan": {"lattice_angstrom": [[11.782, 0.0, 0.0], [0.0, 11.782, 0.0], [0.0, 0.0, 30.943]], "sites_fractional": [["Ga", 0.98, 0.9862, 0.4892], ["In", 0.2863, 0.2505, 0.4776], ["Ga", 0.9687, 0.5077, 0.4731], ["In", 0.2328, 0.6456, 0.4975], ["Ga", 0.5126, 0.0311, 0.4697], ["In", 0.7715, 0.2796, 0.4751], ["Ga", 0.5091, 0.4532, 0.4732], ["In", 0.7545, 0.7969, 0.4864], ["As", 0.11, 0.3693, 0.4342], ["As", 0.3811, 0.125, 0.4207], ["As", 0.113, 0.8504, 0.4438], ["As", 0.3904, 0.6073, 0.4376], ["As", 0.6284, 0.365, 0.4203], ["As", 0.8975, 0.1281, 0.4342], ["As", 0.6098, 0.8771, 0.43], ["As", 0.8718, 0.6512, 0.4316], ["Ga", 0.0038, 0.2478, 0.3821], ["In", 0.233, 0.9819, 0.3854], ["Ga", 0.0045, 0.7565, 0.3836], ["In", 0.2479, 0.4967, 0.3842], ["Ga", 0.4999, 0.2489, 0.3767], ["In", 0.7531, 0.0049, 0.3844], ["Ga", 0.4999, 0.7481, 0.3826], ["In", 0.7568, 0.5109, 0.3805], ["As", 0.1151, 0.125, 0.3332], ["As", 0.385, 0.375, 0.3332], ["As", 0.1151, 0.625, 0.3332], ["As", 0.385, 0.875, 0.3332], ["As", 0.6151, 0.125, 0.3332], ["As", 0.885, 0.375, 0.3332], ["As", 0.6151, 0.625, 0.3332], ["As", 0.885, 0.875, 0.3332], ["Ga", 0.0, 0.0, 0.2856], ["In", 0.25, 0.25, 0.2856], ["Ga", 0.0, 0.5, 0.2856], ["In", 0.25, 0.75, 0.2856], ["Ga", 0.5, 0.0, 0.2856], ["In", 0.75, 0.25, 0.2856], ["Ga", 0.5, 0.5, 0.2856], ["In", 0.75, 0.75, 0.2856], ["As", 0.1151, 0.375, 0.238], ["As", 0.385, 0.125, 0.238], ["As", 0.1151, 0.875, 0.238], ["As", 0.385, 0.625, 0.238], ["As", 0.6151, 0.375, 0.238], ["As", 0.885, 0.125, 0.238], ["As", 0.6151, 0.875, 0.238], ["As", 0.885, 0.625, 0.238], ["Ga", 0.0, 0.25, 0.1904], ["In", 0.25, 0.0, 0.1904], ["Ga", 0.0, 0.75, 0.1904], ["In", 0.25, 0.5, 0.1904], ["Ga", 0.5, 0.25, 0.1904], ["In", 0.75, 0.0, 0.1904], ["Ga", 0.5, 0.75, 0.1904], ["In", 0.75, 0.5, 0.1904], ["As", 0.1151, 0.125, 0.1428], ["As", 0.385, 0.375, 0.1428], ["As", 0.1151, 0.625, 0.1428], ["As", 0.385, 0.875, 0.1428], ["As", 0.6151, 0.125, 0.1428], ["As", 0.885, 0.375, 0.1428], ["As", 0.6151, 0.625, 0.1428], ["As", 0.885, 0.875, 0.1428], ["Ga", 0.997, 0.0047, 0.0925], ["In", 0.2426, 0.2558, 0.0931], ["Ga", 0.0079, 0.4998, 0.0918], ["In", 0.2489, 0.751, 0.0914], ["Ga", 0.5006, 0.9998, 0.0947], ["In", 0.7523, 0.242, 0.0929], ["Ga", 0.4954, 0.5019, 0.0945], ["In", 0.7532, 0.7504, 0.0943], ["As", 0.1273, 0.3885, 0.0393], ["As", 0.3835, 0.126, 0.0493], ["As", 0.1215, 0.8917, 0.044], ["As", 0.3823, 0.6191, 0.0421], ["As", 0.6069, 0.3704, 0.0496], ["As", 0.8781, 0.1178, 0.0394], ["As", 0.6183, 0.8743, 0.0451], ["As", 0.9002, 0.639, 0.0457], ["Ga", 0.9846, 0.2734, 0.9998], ["In", 0.2604, 0.0155, 0.993], ["Ga", 0.9993, 0.7816, 0.9949], ["In", 0.2866, 0.4951, 0.9779], ["Ga", 0.4713, 0.2698, 0.0014], ["In", 0.7515, 0.9723, 0.987], ["Ga", 0.5349, 0.7198, 0.0013], ["In", 0.7551, 0.4998, 0.0128], ["O", 0.0942, 0.3914, 0.7952], ["O", 0.7734, 0.4353, 0.6014], ["Hf", 0.9273, 0.9037, 0.75], ["Hf", 0.0879, 0.3267, 0.6469], ["Hf", 0.8646, 0.299, 0.7204], ["O", 0.3105, 0.664, 0.5578], ["O", 0.1563, 0.1304, 0.7769], ["Hf", 0.0875, 0.7003, 0.8004], ["O", 0.3682, 0.3402, 0.9633], ["Hf", 0.2786, 0.7709, 0.61], ["O", 0.8933, 0.6207, 0.65], ["O", 0.6281, 0.955, 0.7541], ["O", 0.4144, 0.0034, 0.5152], ["Zr", 0.749, 0.5484, 0.549], ["O", 0.5272, 0.7567, 0.943], ["O", 0.1774, 0.9699, 0.8636], ["O", 0.0809, 0.7668, 0.8708], ["O", 0.0535, 0.2736, 0.7142], ["Hf", 0.4058, 0.7831, 0.8099], ["O", 0.2891, 0.4566, 0.5267], ["Hf", 0.3571, 0.9203, 0.7144], ["O", 0.4008, 0.5718, 0.9291], ["Hf", 0.6987, 0.9396, 0.8183], ["O", 0.5591, 0.1379, 0.5743], ["Hf", 0.876, 0.1446, 0.834], ["Zr", 0.4338, 0.6465, 0.6946], ["O", 0.3735, 0.615, 0.6347], ["O", 0.8929, 0.6888, 0.8985], ["O", 0.6079, 0.457, 0.5215], ["O", 0.682, 0.0351, 0.66], ["O", 0.774, 0.6316, 0.7165], ["O", 0.655, 0.6681, 0.8741], ["O", 0.0222, 0.8663, 0.8055], ["O", 0.4495, 0.0603, 0.8954], ["O", 0.4649, 0.3801, 0.5931], ["O", 0.0971, 0.9465, 0.737], ["O", 0.3447, 0.9581, 0.7767], ["Hf", 0.5516, 0.2972, 0.5494], ["O", 0.4566, 0.8348, 0.6025], ["Hf", 0.95, 0.737, 0.6065], ["O", 0.944, 0.0354, 0.8801], ["O", 0.084, 0.7312, 0.9481], ["O", 0.3088, 0.7913, 0.6759], ["Hf", 0.8425, 0.9714, 0.6493], ["O", 0.3043, 0.3309, 0.7695], ["O", 0.5534, 0.5106, 0.7054], ["Hf", 0.3704, 0.2192, 0.9088], ["O", 0.5975, 0.7123, 0.6717], ["O", 0.8971, 0.2622, 0.7838], ["Zr", 0.1363, 0.3912, 0.542], ["O", 0.6437, 0.6012, 0.6013], ["O", 0.0022, 0.2323, 0.9415], ["O", 0.5765, 0.3924, 0.7823], ["O", 0.7308, 0.2534, 0.543], ["Hf", 0.0528, 0.5989, 0.8949], ["O", 0.3494, 0.8118, 0.8726], ["O", 0.118, 0.7171, 0.6086], ["O", 0.8083, 0.8658, 0.7024], ["O", 0.2017, 0.2264, 0.5373], ["O", 0.2604, 0.9334, 0.5854], ["Zr", 0.668, 0.7818, 0.7312], ["O", 0.6683, 0.7062, 0.5333], ["O", 0.9822, 0.738, 0.7414], ["O", 0.7727, 0.825, 0.6157], ["O", 0.758, 0.4986, 0.8186], ["O", 0.7808, 0.8027, 0.7855], ["Hf", 0.4787, 0.8946, 0.9069], ["O", 0.8244, 0.1034, 0.5961], ["O", 0.9765, 0.8995, 0.6221], ["Hf", 0.5744, 0.5865, 0.9195], ["O", 0.0846, 0.5423, 0.5123], ["O", 0.952, 0.602, 0.8229], ["Zr", 0.4515, 0.3833, 0.7382], ["Zr", 0.3462, 0.4998, 0.5873], ["O", 0.6147, 0.9314, 0.5602], ["Hf", 0.9414, 0.8643, 0.9013], ["Hf", 0.2023, 0.8477, 0.9089], ["Zr", 0.8507, 0.2808, 0.5951], ["O", 0.3444, 0.1275, 0.6033], ["O", 0.9356, 0.0504, 0.6991], ["O", 0.1847, 0.5241, 0.9245], ["Hf", 0.713, 0.0612, 0.5462], ["O", 0.1151, 0.1515, 0.6347], ["O", 0.7496, 0.4191, 0.6958], ["Zr", 0.3533, 0.1739, 0.6653], ["O", 0.5364, 0.2566, 0.8735], ["Hf", 0.4464, 0.9959, 0.5757], ["Zr", 0.6147, 0.0908, 0.711], ["Zr", 0.3255, 0.529, 0.8709], ["Zr", 0.1769, 0.43, 0.7361], ["O", 0.7603, 0.1965, 0.9336], ["Hf", 0.927, 0.4152, 0.8196], ["O", 0.2386, 0.1405, 0.946], ["O", 0.3064, 0.3608, 0.8641], ["O", 0.7302, 0.2023, 0.7265], ["O", 0.8001, 0.8604, 0.8631], ["O", 0.0372, 0.2195, 0.8505], ["Zr", 0.7193, 0.5549, 0.6583], ["O", 0.6982, 0.4433, 0.9129], ["O", 0.3903, 0.6247, 0.8203], ["O", 0.8501, 0.0213, 0.7898], ["O", 0.2507, 0.3077, 0.6782], ["O", 0.0608, 0.0352, 0.5355], ["O", 0.2347, 0.7868, 0.793], ["Zr", 0.9589, 0.5914, 0.7131], ["O", 0.7082, 0.0892, 0.8495], ["O", 0.2545, 0.0571, 0.6938], ["Hf", 0.1947, 0.2658, 0.8194], ["O", 0.459, 0.7829, 0.7389], ["O", 0.8834, 0.8644, 0.9641], ["Zr", 0.6217, 0.7752, 0.5953], ["O", 0.1155, 0.5815, 0.7507], ["O", 0.46, 0.0244, 0.6837], ["O", 0.6359, 0.9703, 0.9334], ["O", 0.6384, 0.111, 0.49], ["O", 0.5465, 0.8742, 0.8409], ["O", 0.8071, 0.3022, 0.8554], ["O", 0.6309, 0.5983, 0.9827], ["O", 0.0095, 0.3244, 0.5812], ["O", 0.8913, 0.4626, 0.7521], ["Zr", 0.8492, 0.3379, 0.9214], ["O", 0.4846, 0.2412, 0.703], ["O", 0.1962, 0.4235, 0.6027], ["Hf", 0.0968, 0.1044, 0.7117], ["O", 0.5164, 0.187, 0.9555], ["O", 0.4493, 0.3114, 0.4985], ["Hf", 0.694, 0.5116, 0.7569], ["O", 0.0878, 0.9567, 0.9358], ["O", 0.8523, 0.4355, 0.5043], ["O", 0.3378, 0.5142, 0.7216], ["O", 0.2446, 0.1648, 0.8672], ["O", 0.5102, 0.4895, 0.8681], ["Hf", 0.6217, 0.1296, 0.9084], ["Hf", 0.0992, 0.115, 0.9031], ["O", 0.6207, 0.6553, 0.7726], ["O", 0.169, 0.5872, 0.8454], ["O", 0.3332, 0.8993, 0.9491], ["O", 0.9598, 0.4486, 0.8851], ["Hf", 0.1721, 0.0819, 0.5785], ["O", 0.8832, 0.6546, 0.5557], ["O", 0.832, 0.9476, 0.5121], ["Zr", 0.7964, 0.6856, 0.8439], ["Zr", 0.6296, 0.387, 0.8526], ["Zr", 0.1764, 0.9592, 0.7992], ["O", 0.0689, 0.4719, 0.682], ["O", 0.9098, 0.2865, 0.6549], ["O", 0.8726, 0.3873, 0.9837]]}, "definitions": "The barrier for holes is the channel's valence edge less the insulator's, and that for electrons is the insulator's conduction edge less the channel's. By our own rule, the glass's valence edge passes over one filled level for every 20 anions, which in oxides usually puts it 0.2 to 0.7 eV under the highest, and with nitrogen can put it further. Its conduction edge passes over up to as many empty levels that are spread over fewer than ten atoms.", "run_times": ["r²SCAN and HSE06 on the channel's crystal in our DFT code (8 atoms): 279 s on 16 vCPUs (AMD EPYC).", "melt, quench and vibrations of the glass with PET-MAD, 6 runs (99 atoms): 1,323 to 3,395 s each on 4 vCPUs (AMD EPYC, Intel Xeon).", "r²SCAN relaxation of the glass in our DFT code, 6 runs (99 atoms): 97 to 280 s each on 16 vCPUs (AMD EPYC, Intel Xeon).", "levels of the glass in our DFT code, once with HSE06 and twice with dielectric-dependent PBE0, 6 runs (99 atoms): 339 to 911 s each on 16 vCPUs (AMD EPYC, Intel Xeon).", "melt and quench of the insulator on the channel with PET-MAD, 4 runs (235 atoms): 1,181 to 1,835 s each on 16 vCPUs (AMD EPYC).", "r²SCAN dynamics of the stack in our DFT code, 156 runs (235 atoms): 1,021 to 9,040 s each on 16 vCPUs (AMD EPYC, Intel Xeon).", "r²SCAN relaxation of the stack in our DFT code, 8 runs (235 atoms): 294 to 699 s each on 16 vCPUs (AMD EPYC, Intel Xeon)."]}